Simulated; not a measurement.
{"formula": "ZnSbO2Br", "space_group": "P2_1/m", "property": "band gap", "method": {"name": "HSE06, without phonons or spin–orbit coupling, but for the values that name the coupling", "program": "dft", "known_error": "In our tests on 31 oxides and halides of Zn, Cd, Ga, In, Ge, Sn or Sb, HSE06's gap was nearly always narrower than the measured one, by 0.55 eV on average."}, "notes": ["HSE06's band edges were sought on its k-mesh, at points where the ground state's bands lie at or near their edges, and where its own levels pointed to a narrower gap. So a place that symmetry doesn't fix is usually taken from those bands, and is only rough.", "The change that spin–orbit coupling makes to the gap is from HSE06 made self-consistent with it.", "Coordinates of k are in the reciprocal axes of the conventional cell."], "values": {"band_gap_eV": 3.55, "gap_type": "indirect", "valence_top_at": "zone-boundary point k = (0.5, 0, −0.5)", "conduction_bottom_at": "zone-boundary point k = (0, 0, 0.5)", "least_direct_gap_eV": 4.24, "least_direct_gap_at": "near k = (0.47, 0, 0.08)", "band_gap_with_spin_orbit_eV": 3.51, "least_direct_gap_with_spin_orbit_eV": 4.17}, "structure": {"cell": {"a": 6.643, "b": 4.024, "c": 6.978, "beta": 91.06}, "sites": [["Zn", "2e", 0.1046, 0.25, 0.1276], ["Sb", "2e", 0.1757, 0.25, 0.62], ["O", "2e", 0.006, 0.25, 0.8559], ["O", "2e", 0.9532, 0.25, 0.399], ["Br", "2e", 0.4482, 0.25, 0.2175]], "relaxed_in": "r²SCAN+rVV10", "starting_structure": "a calculated one from the Alexandria database"}, "ground_state": {"method": "r²SCAN+rVV10", "program": "dft", "energy_above_hull_meV_per_atom": 32, "band_gap_eV": 2.86, "band_gap_with_spin_orbit_eV": 2.83, "magnetic_order": "none"}, "run_times": {"this_property": ["HSE06 single point with band energies, 2 runs (10 atoms): 15 s (24 k-points, bands at 2 k-points) and 28 s (54 k-points, bands at 9 k-points) on 16 vCPUs (Intel Xeon).", "HSE06+SOC single point with band energies (10 atoms, 24 k-points, bands at 2 k-points): 76 s on 16 vCPUs (Intel Xeon).", "Together these used 32 vCPU-minutes."]}}